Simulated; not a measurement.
{"formula": "Ni(NO3)2·2H2O", "space_group": "P2_1/c", "property": "refractive index and optical absorption", "method": {"name": "r²SCAN+U+rVV10 by independent particles, moved to HSE06's gap, without excitons, local fields, phonons or spin–orbit coupling", "program": "dft", "known_error": "We have no test on magnets, and in our tests on 54 other crystals with direct gaps over 1.2 eV, it missed the refractive index measured below the gap by 3% on average."}, "notes": ["In a magnet one shift for all transitions is crude, and those within an ion's own shell, which colour many such crystals, are missing. Local fields would lower the index and the absorption most for light polarised perpendicular to its layers. In our tests on four layered semiconductors, that index less the one within the layers was 0.2 to 0.6 too high, so a large birefringence may be half the real one, and a small one many times too small or of the wrong sign.", "The nitrate ion also absorbs light near 4.1 eV, by an excitation within the ion, which a band gap leaves out (in water at 303 nm: Holliman et al., 2017, Sci. Rep. 7, 11105).", "The onsets share the error of HSE06's gap. In our tests on 44 magnetic insulators of 3d metals, HSE06 missed the measured gap, mostly an edge of absorption, by 0.7 eV on average, and was usually too wide.", "The remaining notes are on the crystal's structure and ground state.", "In our tests on oxides of divalent Mn or Ni, the gap in r²SCAN with a U was mostly too narrow, by up to 1.8 eV.", "r²SCAN+U+rVV10 can choose the wrong magnetic order, or give one to a crystal that really has none."], "caution": "The crystal's structure or ground state is in some doubt; see the notes after the results.", "structure": {"cell": {"a": 5.606, "b": 5.816, "c": 8.325, "beta": 90.64}, "sites": [["Ni", "2a", 0, 0, 0], ["N", "4e", 0.2499, 0.1533, 0.2984], ["H", "4e", 0.2178, 0.6678, 0.1127], ["H", "4e", 0.4114, 0.7154, 0.512], ["O", "4e", 0.0468, 0.1182, 0.235], ["O", "4e", 0.2429, 0.7571, 0.51], ["O", "4e", 0.2593, 0.2284, 0.9272], ["O", "4e", 0.4323, 0.0774, 0.2406]], "relaxed_in": "r²SCAN+U+rVV10 (U = 2.4 eV on Ni)", "starting_structure": "a calculated one from the Materials Project"}, "values": {"refractive_index_at_long_wavelengths": 1.67, "electronic_permittivity": 2.78, "refractive_index_at_589_nm": 1.69, "refractive_index_at_589_nm_by_polarisation": {"along b": 1.57, "along c": 1.7, "along a": 1.8}, "birefringence_at_long_wavelengths": 0.211, "birefringence_at_589_nm": 0.225, "abbe_number": 40, "onset_of_direct_absorption_at_1_per_μm_eV": 5.44, "onset_above_band_gap_eV": 0.46, "onset_of_direct_absorption_at_10_per_μm_eV": 5.95, "direct_absorption_at_589_nm_per_μm": 0, "efficiency_of_an_ideal_solar_cell_0.5_μm_thick_by_direct_absorption_percent": 0.0}, "ground_state": {"method": "r²SCAN+U+rVV10", "program": "dft", "energy_above_hull_meV_per_atom": 0, "magnetic_order": "ferromagnetic", "kind_of_order_is_decided_in_this_method": false}, "notes_on_the_results": {"notes": ["Every transition is moved up by 1.44 eV, which makes the least direct gap 5.15 eV, as in HSE06. The band gap in HSE06 is 4.98 eV, and without a phonon or the flip of a spin nothing is absorbed between the two.", "The transition across r²SCAN+U+rVV10's least direct gap, at Γ, is forbidden or nearly so: its Kane energy 2|p|²/m is under 0.01 eV. The first transition at that point whose mean Kane energy is 1 eV or more lies 1.26 eV higher.", "Some polarisation reaches 1 per μm at 5.34 eV, and at 5.61 eV all of them do, a spread of 0.28 eV. The first polarisation lies along b and the last nearly perpendicular to the bc plane, 90° apart.", "Up to 12 eV, the mean ε₂, smoothed, has a peak of 4.6 at 6.7 eV.", "The remaining notes are on the crystal's structure and ground state.", "The magnetic order is undecided, since the lowest states are too close to rank with confidence.", "The gap depends on the order: in r²SCAN+U+rVV10 and on the same k-points, another state, with opposed spins and no net moment, has a gap that is 0.10 eV wider."]}, "run_times": {"this_property": ["HSE06 single point with band energies (30 atoms, 24 k-points, bands at 4 k-points, spin-polarised): 57 s on 16 vCPUs (AMD EPYC).", "r²SCAN+U+rVV10 single point with independent-particle optics, 2 runs (30 atoms, 160 k-points, spin-polarised): 61 s (1 k-point for the optics, 55 empty bands) and 16 min (79 empty bands) on 16 vCPUs (AMD EPYC).", "Together these used 4.8 vCPU-hours."]}}